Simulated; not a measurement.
{"formula": "TiFe2", "space_group": "Fd-3m", "property": "Bader charges", "method": {"name": "r²SCAN, with Bader's analysis of the density", "program": "our DFT code", "known_error": "In our tests on over 100 crystals, our DFT code's and VASP's mean charges of an element differed by 0.01 e in the median, and by about 0.3 e at most, in perchlorates, where our DFT code's match a calculation with all the electrons."}, "notes": ["A Bader charge is not an oxidation state: in a salt it's usually smaller, and in an alloy it also counts how the atoms share the space.", "Our own script averages the atoms' charges, and gives any maximum of the density on a bond between two like atoms of a non-metal or metalloid to those atoms.", "Electrons between the atoms, as in an electride, count as an atom's unless the density has a maximum there.", "The remaining notes are on the crystal's structure and ground state.", "r²SCAN can give a metal moments that are too large, or that the real one lacks, and can choose the wrong order."], "values": {"mean_charges_e": {"Ti": 1.28, "Fe": -0.64}, "mean_basin_volumes_Å3": {"Ti": 10.9, "Fe": 14.4}}, "structure": {"origin_choice": 2, "cell": {"a": 6.828}, "sites": [["Ti", "8a", 0.125, 0.125, 0.125], ["Fe", "16d", 0.5, 0.5, 0.5]], "relaxed_in": "r²SCAN", "starting_structure": "a calculated one from the Alexandria database"}, "ground_state": {"method": "r²SCAN", "program": "our DFT code", "energy_above_hull_meV_per_atom": 0, "magnetic_order": "ferrimagnetic"}, "run_times": {"this_property": ["Our DFT code, r²SCAN single point with Bader charges (6 atoms, 10×10×10 k-mesh, spin-polarised): 24 s on 4 vCPUs (AMD EPYC)."]}}